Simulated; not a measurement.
{"material": "amorphous SiO₂/largely crystalline HfO₂ with an oxide layer of Be", "family": "dipole layers between amorphous silica and largely crystalline hafnia", "design": {"dopant": "Be", "codopant": null, "share": 50}, "added_cations_1e14_per_cm2": {"Be": 7.26}, "method": "Learned potentials made this structure. NEP89 quenched the two films, and PET-MAD relaxed them, and then, with every mass set to 25 u, melted the middle of the stack at 5000 K, held it at 3200 K for 4.5 ps, cooled it to 1400 K in 9 ps and then to 100 K, and relaxed it. r²SCAN at 500 eV (PAW, Γ point, dipole correction) then relaxed it for up to 12 steps, towards 0.12 eV/Å. Atoms tagged 0 stayed where the potentials put them, and those tagged 2 moved as one body. The undoped stacks' and crystalline oxides' values were calculated beforehand in the DFT code, with the same PAW files. A threshold shift is the vacuum step of a blank, which is the same stack with a layer of HfO₂, less this stack's.", "check_against_measurements": "This method missed its check: for six elements, differences between mean shifts were 0.32 V off, where 0.25 was allowed and predicting no change gives 0.44. That supports a large change's direction, and not its size. The other quantities are unchecked. No measured shift was compared for Be.", "limits": "There is no silicon channel, gate metal or fixed charge, and the layer was put at the interface by hand. The potentials have no explicit long-range electrostatics. PET-MAD's energies favour large dipoles more than r²SCAN's do, so it probably exaggerates differences between layers. The slab's free faces can set its gap. The melt's height is fixed by an assumed volume for each oxide, which the added thickness mostly repeats.", "note": "This is one small glass. Its step scatters from glass to glass by 0.6 to 1.2 V, depending on the layer, so only the mean of many is a prediction. A state's shares are as the DFT code divides it among the atoms, and another division would give other shares.", "zero_of_the_shifts": "The blank only adds HfO₂ to HfO₂, which should shift nothing, yet its vacuum step lies 0.26 ± 0.05 V from that of the stack with no layer, for an unknown cause. So the zero of these shifts is unsure by about that much, and those from the blank were mostly more negative than the measured ones.", "threshold_shift_of_all_cells_V": {"mean": 0.151, "standard_error": 0.078, "cells": 127, "mean_from_the_stack_with_no_layer": 0.411}, "r2SCAN": {"vacuum_step_hafnia_less_silica_eV": -2.181, "slab_gap_eV": 3.571, "highest_filled_state_shares": {"Si": 0.07, "O": 0.93, "Hf": 0.0, "Be": 0.0}, "lowest_empty_state_shares": {"Si": 0.0, "O": 0.39, "Hf": 0.61, "Be": 0.0}, "threshold_shift_V": 0.264, "largest_force_left_eV_per_angstrom": 0.044, "dopants": {"Be": {"effective_coordination_number": 3.37, "oxygen_bond_angstrom": 1.594, "share_of_its_oxygens_on_Si": 0.42, "share_of_its_oxygens_on_Hf": 0.79}}, "Si_O_Si_bridges": 41, "oxygens_on_one_Si": 13, "O_O_bonds": 0}, "structure_from_the_learned_potentials": {"cell_angstrom": [10.5, 10.5, 27.0], "elements": "Si Si O O Si O Si O O O O O Si O O O Si O O O O Si O O Si O O O O O Si O O O O O O Si O O Si O O O Si O O O O O O Si O Si O O O Si O Si Si O Si Si Si Si Si O Si O Si O O O O Hf O Hf O O Hf O O Hf Hf Hf O Hf Hf O Hf O O O O O O O O Hf Hf O O O Hf Hf O Hf O O O O O Hf O O Hf Hf O O O Hf O O O O O Hf O O O Hf Hf O O O O Hf Hf Hf O O O O O Be Be O Be O O Be Be O O Be Be O O Be", "tags": "1110110010101001010011110011100110001110111001110010000001111010000001102221222211111211211112222121222122122211211222111121112111222122112121211111111111111111", "positions_angstrom": [[8.392, 8.854, 14.975], [10.088, 4.311, 11.133], [9.734, 7.477, 9.665], [8.092, 8.083, 7.473], [0.134, 2.562, 8.769], [9.546, 7.894, 12.15], [3.524, 4.917, 7.498], [3.116, 3.634, 6.554], [0.693, 10.097, 12.189], [4.098, 6.416, 5.006], [4.28, 3.552, 11.457], [0.769, 2.7, 5.577], [9.894, 0.211, 12.904], [2.774, 8.664, 5.976], [2.64, 6.227, 7.139], [7.646, 1.48, 9.43], [5.498, 5.743, 5.639], [0.276, 3.843, 9.75], [1.29, 6.825, 5.051], [4.812, 10.078, 5.57], [5.373, 9.823, 10.095], [4.817, 3.734, 9.918], [0.314, 5.469, 11.983], [2.62, 9.895, 10.428], [6.309, 0.128, 5.765], [5.06, 5.32, 7.145], [4.985, 6.628, 13.398], [3.065, 9.261, 13.081], [3.607, 4.447, 9.053], [6.863, 2.955, 7.208], [2.055, 2.389, 6.534], [5.265, 2.344, 9.112], [10.446, 1.328, 14.002], [10.346, 6.828, 7.392], [1.585, 2.335, 8.092], [8.13, 5.674, 8.486], [8.918, 9.835, 13.839], [8.767, 0.616, 10.209], [4.97, 4.096, 14.101], [6.619, 6.899, 5.583], [9.955, 2.88, 13.65], [10.136, 1.185, 9.483], [7.413, 7.037, 10.647], [3.594, 10.123, 8.006], [2.75, 7.057, 5.746], [8.526, 4.641, 10.897], [6.08, 4.757, 9.98], [8.429, 9.536, 10.211], [6.418, 1.572, 5.005], [9.166, 7.465, 5.151], [8.924, 0.888, 11.806], [3.431, 10.082, 6.399], [10.021, 4.987, 5.64], [7.791, 7.989, 5.865], [2.642, 0.963, 6.035], [6.151, 4.342, 5.031], [6.517, 0.387, 7.35], [2.032, 9.284, 11.825], [1.801, 0.27, 17.831], [3.966, 9.962, 9.554], [3.763, 3.708, 13.028], [9.66, 3.036, 7.561], [7.489, 5.521, 10.007], [9.029, 7.041, 8.312], [10.364, 6.546, 5.781], [6.956, 3.012, 5.575], [6.589, 1.735, 8.235], [8.534, 3.008, 5.178], [9.867, 3.431, 5.986], [10.29, 3.036, 12.093], [8.721, 8.041, 10.813], [7.341, 9.453, 5.312], [5.966, 7.387, 21.988], [8.359, 9.136, 19.981], [3.159, 0.386, 21.936], [5.447, 4.005, 16.331], [5.638, 2.137, 20.177], [9.776, 0.383, 20.467], [5.966, 0.387, 21.989], [3.109, 9.138, 19.979], [0.956, 7.604, 15.777], [9.226, 2.134, 16.299], [1.508, 5.631, 16.326], [2.845, 2.217, 17.835], [0.28, 4.037, 16.616], [7.11, 9.136, 21.566], [1.789, 7.694, 17.667], [7.989, 2.138, 17.907], [4.524, 7.387, 20.462], [4.558, 5.834, 16.584], [3.145, 9.143, 17.909], [8.392, 2.988, 13.978], [1.335, 9.682, 15.356], [5.638, 5.636, 20.176], [3.108, 2.138, 19.979], [0.717, 0.383, 21.992], [3.108, 5.64, 19.98], [6.7, 2.07, 16.057], [8.407, 3.888, 21.941], [8.149, 5.721, 17.927], [1.862, 5.634, 21.567], [5.966, 3.888, 21.99], [0.387, 9.135, 20.179], [4.877, 8.883, 16.836], [7.111, 5.636, 21.567], [1.862, 2.134, 21.567], [8.164, 7.357, 14.579], [7.111, 2.136, 21.567], [0.716, 3.885, 21.995], [3.157, 3.886, 21.935], [7.232, 9.597, 15.868], [4.207, 7.323, 18.466], [8.358, 2.138, 19.982], [3.13, 7.072, 13.374], [2.92, 7.892, 15.19], [3.158, 7.387, 21.938], [9.774, 7.384, 20.467], [4.525, 3.888, 20.463], [4.295, 0.53, 18.23], [9.496, 3.888, 18.308], [6.958, 3.982, 17.773], [2.944, 5.68, 17.839], [0.386, 5.634, 20.18], [3.891, 0.16, 15.192], [1.736, 3.947, 18.119], [9.212, 5.519, 16.224], [0.386, 2.135, 20.182], [5.509, 0.263, 16.515], [4.251, 3.873, 18.251], [1.329, 2.241, 16.359], [0.718, 7.384, 21.992], [1.863, 9.133, 21.566], [9.774, 3.884, 20.468], [4.093, 2.39, 16.184], [8.408, 7.387, 21.941], [8.408, 0.385, 21.939], [6.977, 0.352, 18.078], [8.17, 9.068, 17.861], [4.526, 0.388, 20.464], [0.303, 0.517, 16.48], [5.637, 9.137, 20.176], [9.537, 0.311, 18.192], [8.358, 5.638, 19.982], [9.344, 7.394, 18.398], [6.769, 5.234, 15.235], [3.58, 1.65, 14.838], [0.338, 7.049, 12.303], [0.918, 6.735, 13.933], [5.288, 7.338, 17.229], [3.169, 2.327, 13.57], [9.577, 8.903, 16.207], [1.051, 5.137, 13.441], [8.103, 5.97, 15.159], [6.88, 7.309, 17.625], [0.337, 4.016, 14.433], [5.703, 5.495, 14.082], [8.01, 2.358, 15.253], [1.797, 7.674, 11.716], [2.675, 4.977, 13.155], [2.875, 9.534, 14.669]]}, "structure_after_r2SCAN": {"cell_angstrom": [10.5, 10.5, 27.0], "elements": "Si Si O O Si O Si O O O O O Si O O O Si O O O O Si O O Si O O O O O Si O O O O O O Si O O Si O O O Si O O O O O O Si O Si O O O Si O Si Si O Si Si Si Si Si O Si O Si O O O O Hf O Hf O O Hf O O Hf Hf Hf O Hf Hf O Hf O O O O O O O O Hf Hf O O O Hf Hf O Hf O O O O O Hf O O Hf Hf O O O Hf O O O O O Hf O O O Hf Hf O O O O Hf Hf Hf O O O O O Be Be O Be O O Be Be O O Be Be O O Be", "tags": "1110110010101001010011110011100110001110111001110010000001111010000001102221222211111211211112222121222122122211211222111121112111222122112121211111111111111111", "positions_angstrom": [[8.376, 8.991, 14.925], [10.115, 4.392, 11.087], [9.714, 7.514, 9.662], [8.092, 8.083, 7.473], [0.142, 2.595, 8.765], [9.527, 7.959, 12.14], [3.524, 4.917, 7.498], [3.116, 3.634, 6.554], [0.655, 10.219, 12.153], [4.098, 6.416, 5.006], [4.269, 3.599, 11.441], [0.769, 2.7, 5.577], [9.869, 0.348, 12.87], [2.774, 8.664, 5.976], [2.64, 6.227, 7.139], [7.648, 1.519, 9.422], [5.498, 5.743, 5.639], [0.289, 3.906, 9.708], [1.29, 6.825, 5.051], [4.812, 10.078, 5.57], [5.358, 9.913, 10.126], [4.82, 3.752, 9.903], [0.332, 5.568, 11.922], [2.604, 10.031, 10.406], [6.309, 0.128, 5.765], [5.06, 5.32, 7.145], [4.968, 6.751, 13.326], [3.03, 9.4, 13.035], [3.604, 4.465, 9.056], [6.863, 2.955, 7.208], [2.055, 2.389, 6.534], [5.263, 2.36, 9.107], [10.424, 1.452, 13.985], [10.346, 6.828, 7.392], [1.585, 2.335, 8.092], [8.13, 5.674, 8.486], [8.897, 9.963, 13.788], [8.766, 0.674, 10.205], [4.938, 4.217, 14.051], [6.619, 6.899, 5.583], [9.959, 3.009, 13.601], [10.146, 1.23, 9.503], [7.405, 7.064, 10.636], [3.594, 10.123, 8.006], [2.75, 7.057, 5.746], [8.54, 4.684, 10.894], [6.083, 4.774, 9.989], [8.431, 9.597, 10.237], [6.418, 1.572, 5.005], [9.166, 7.465, 5.151], [8.886, 1.02, 11.79], [3.431, 10.082, 6.399], [10.021, 4.987, 5.64], [7.791, 7.989, 5.865], [2.642, 0.963, 6.035], [6.151, 4.342, 5.031], [6.517, 0.387, 7.35], [1.996, 9.414, 11.78], [1.779, 0.423, 17.756], [3.964, 10.045, 9.552], [3.731, 3.812, 12.983], [9.66, 3.036, 7.561], [7.487, 5.542, 10.002], [9.029, 7.041, 8.312], [10.364, 6.546, 5.781], [6.956, 3.012, 5.575], [6.589, 1.735, 8.235], [8.534, 3.008, 5.178], [9.867, 3.431, 5.986], [10.35, 3.123, 12.056], [8.701, 8.088, 10.802], [7.341, 9.453, 5.312], [5.928, 7.552, 21.909], [8.321, 9.301, 19.902], [3.121, 0.551, 21.857], [5.423, 4.148, 16.259], [5.6, 2.302, 20.098], [9.738, 0.548, 20.387], [5.928, 0.552, 21.91], [3.071, 9.303, 19.9], [0.945, 7.742, 15.705], [9.204, 2.308, 16.228], [1.494, 5.781, 16.259], [2.818, 2.378, 17.765], [0.265, 4.193, 16.557], [7.072, 9.301, 21.487], [1.773, 7.845, 17.599], [7.961, 2.29, 17.83], [4.486, 7.552, 20.383], [4.547, 5.988, 16.519], [3.125, 9.304, 17.812], [8.394, 3.136, 13.901], [1.323, 9.822, 15.3], [5.6, 5.801, 20.097], [3.07, 2.303, 19.9], [0.679, 0.548, 21.913], [3.07, 5.805, 19.9], [6.682, 2.221, 15.973], [8.369, 4.052, 21.861], [8.124, 5.878, 17.845], [1.824, 5.799, 21.488], [5.928, 4.053, 21.911], [0.349, 9.3, 20.1], [4.879, 9.036, 16.757], [7.073, 5.801, 21.488], [1.824, 2.299, 21.488], [8.132, 7.499, 14.532], [7.073, 2.3, 21.488], [0.678, 4.05, 21.916], [3.119, 4.051, 21.856], [7.24, 9.761, 15.822], [4.191, 7.491, 18.387], [8.32, 2.303, 19.903], [3.126, 7.207, 13.309], [2.905, 8.026, 15.134], [3.12, 7.552, 21.859], [9.736, 7.549, 20.388], [4.487, 4.052, 20.383], [4.27, 0.681, 18.158], [9.474, 4.052, 18.242], [6.938, 4.138, 17.696], [2.925, 5.844, 17.759], [0.348, 5.799, 20.101], [3.839, 0.304, 15.161], [1.719, 4.11, 18.055], [9.192, 5.661, 16.144], [0.348, 2.3, 20.103], [5.496, 0.412, 16.444], [4.232, 4.026, 18.182], [1.304, 2.394, 16.305], [0.68, 7.549, 21.912], [1.825, 9.298, 21.487], [9.736, 4.049, 20.388], [4.06, 2.548, 16.12], [8.37, 7.552, 21.862], [8.37, 0.55, 21.86], [6.94, 0.514, 18.019], [8.151, 9.224, 17.79], [4.488, 0.553, 20.385], [0.291, 0.669, 16.399], [5.599, 9.302, 20.097], [9.506, 0.47, 18.107], [8.32, 5.804, 19.903], [9.316, 7.552, 18.322], [6.754, 5.363, 15.154], [3.528, 1.79, 14.804], [0.333, 7.147, 12.244], [0.916, 6.848, 13.88], [5.271, 7.497, 17.154], [3.094, 2.46, 13.547], [9.572, 9.026, 16.139], [1.059, 5.258, 13.381], [8.084, 6.103, 15.076], [6.857, 7.461, 17.553], [0.335, 4.149, 14.381], [5.673, 5.614, 14.015], [7.994, 2.518, 15.18], [1.77, 7.802, 11.659], [2.67, 5.102, 13.099], [2.849, 9.668, 14.617]]}, "run_times": ["melt and quench of 2 cells with the learned potential PET-MAD, 64 runs (160 atoms): 2,552 to 5,423 s each on 4 vCPUs (AMD EPYC, Intel Xeon).", "r²SCAN relaxation, 127 runs (160 atoms): 100 to 763 s each on 16 vCPUs (AMD EPYC, Intel Xeon).", "HSE06 single point, 4 runs (160 atoms): 381 to 795 s each on 16 vCPUs (AMD EPYC, Intel Xeon)."]}